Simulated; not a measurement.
{"step": "Ir(MeCp)(cod)* → Ir(cod)* + (MeCp)*", "covered_by": "(MeCp)*, 2 in the cell, or 1.1 a nm²", "abbreviations": {"MeCp": "methylcyclopentadienyl, C6H7", "cod": "1,5-cyclooctadiene, C8H12"}, "face": "Ir(211)", "about": "Part of a network of reactions for the thermal atomic layer deposition of Ir on itself. The slab was cut from the crystal at rev-vdW-DF2's lattice (a = 3.859 Å), and is 8.5 Å thick, with its lowest 50% of atoms held. It has (111) terraces three atoms wide, between (100) steps. In rev-vdW-DF2's tests of this slab with Cl, CO and an adatom, a finer k-mesh than the energies' moved an energy of adsorption by up to 0.008 eV (0.4%), a wider cell (where the site was the same) by 0.009 eV (0.5%), and more held layers by 0.02 eV (1.2%), where the percentages are of those energies' mean size.", "method": "Plane-wave PAW DFT in our DFT code. rev-vdW-DF2 made the structures and vibrations, from starts that learned potentials proposed, and r²SCAN+rVV10, optB88-vdW and RPBE are single points on those structures. optB88-vdW is close kin to rev-vdW-DF2, so their agreement shows little. RPBE has no dispersion, so it binds large fragments too weakly, to the slab and to each other. A star marks what is adsorbed. Energies are electronic, with no zero-point energy unless they say so. PET-MAD ran with D3 dispersion. The slab is Ir120, with its lowest 60 atoms held, in a cell of 1.82 nm² by 27.5 Å, with a dipole correction. Its k-mesh is 2×2 shifted for structures and 2×2 shifted for energies, which are extrapolated from a Gaussian smearing of 0.2 eV. Each energy had a search for lower electronic states. rev-vdW-DF2's also tested for a magnet, and the other methods have spin only where it found one. In a bond or a structure the slab's atoms are marked (s) and the layer's (l), and z is from the slab's highest atom under the layer alone. Atoms count as bonded within 1.22 times the sum of their covalent radii plus 0.1 Å, and hollows of different stacking aren't told apart. Wavenumbers are with the slab held still, so by the reduced mass the stretch of a bond to one of its atoms is too low, by up to about half where that atom is much the lighter. The layer is held still too, so the stretch of a heavy atom's bond to one of its light atoms can be several times too low. The layer's copies are spectators, and whatever the equation names is added to them. Every structure has that same count, which stay whole on the slab but are arranged anew, and its energy is taken against the layer alone, as its own search arranged it, which needn't be the lowest way. What is added can squeeze the spectators into the rest of a small cell, which can cost more than on a wide face at this coverage. Only a metal atom that is added, bare or in a complex, may bond to spectators, and not if one of its ligands is their like. Any other bond to one counts as another species, and so as another step. Whether such a layer would form, or last at a process's temperature, isn't tested here. Each reactant and product is at its lowest found, in a cell of its own with the whole layer. But Ir(MeCp)(cod)* was sought by landing the free molecule, so a lower form may lie behind a barrier. A path may pass through such a form, and the values still count from the given one.", "the_layer_alone_in_rev-vdW-DF2": {"copies_by_their_bonds": {"C to 1 Ir (×5)": 2}}, "search": "The learned potential PET-MAD began 32 scans, tried tops in 80 further arrangements of the spectators, and refined the lowest. DFT tried 3 of its lowest paths, and a lower one may exist. Moves between sites, of the spectators too, are taken to be faster than the step.", "known_errors": ["Against 15 barriers of small molecules on Ru, Rh, Ir and NiAl, derived from measurements (three are those of functionals that match molecular beams, one of them RPBE), the mean absolute error was 0.41 eV (46% of the mean size) in rev-vdW-DF2, 0.50 (55%) in r²SCAN+rVV10, 0.35 (39%) in optB88-vdW and 0.16 (18%) in RPBE. On average rev-vdW-DF2 put the 7 from the gas 0.56 eV (77%) too low, the 5 splittings on the surface 0.29 eV (31%) too low and the 3 recombinations 0.28 eV (22%) too high. In rev-vdW-DF2, 29 differences between them of over 0.2 eV (0.87 on average) were 58% off, and 86% had the right sign. So rev-vdW-DF2 missed our pass mark (0.2 eV and 25%, with differences under 50% off and 85% right in sign). RPBE met it. Trends between faces are barely tested. No measured case had a halogen, a precursor or a large ligand, or was on Mo or a silicide.", "In all 26 whole reactions that were checked against tabulated enthalpies (of metal halides, carbonyls and RuO₄), all four methods put the way from the gaseous precursor to the film too far uphill, by a mean 1.6 to 1.9 eV a molecule (47% to 57% of the mean size). Their spread doesn't show this error, and how it's shared among the steps is unknown.", "That check is of clean faces. Among spectators only two values were checked, water's binding among O on Ru and CO's barrier to burning among O on Rh (with 0.44 of a layer, against the measured 0.5), and the mean absolute error was 0.18 eV (20% of the mean size) in rev-vdW-DF2, 0.33 (37%) in r²SCAN+rVV10, 0.18 (21%) in optB88-vdW and 0.27 (30%) in RPBE. These are too few for a pass.", "A lower arrangement may exist. A fragment that is no step's reactant has seldom had such a start.", "Of 161 random states and tops on covered faces, a search twice as long from another seed found one lower by over 0.1 eV for 29 (18%), by 1.12 eV at most, and only a higher one for 25. It found one for 1 of the 2 that had none.", "In 14 random cases with no spin in the narrower cells, VASP's r²SCAN+rVV10 gave the saddles' heights over their two ends within 0.008 eV of this program's on average (1.0% of their mean size), and 0.04 eV at worst."], "outcome": "The top is a saddle that was converged on DFT's forces, with a negative curvature along its mode. DFT relaxations from its two sides gave the structures before and after it. Those could stop at 0.05 eV/Å, so either may be a shelf and no true minimum.", "top_above_the_reactants_eV": {"covered": {"rev-vdW-DF2": 0.11, "r²SCAN+rVV10": 0.07, "optB88-vdW": 0.3, "RPBE": 0.4, "range": "0.33 eV, 150% of their mean size (0.23 eV without RPBE)"}, "clean": {"rev-vdW-DF2": 0.29, "r²SCAN+rVV10": 0.26, "optB88-vdW": 0.37, "RPBE": 0.3}}, "top_above_the_free_molecule_eV": {"covered": {"rev-vdW-DF2": -3.55, "r²SCAN+rVV10": -4.27, "optB88-vdW": -3.4, "RPBE": 0.1, "range": "4.37 eV, 154% of their mean size (0.87 eV without RPBE)", "signs": "differ, but only by RPBE's"}, "clean": {"rev-vdW-DF2": -4.08, "r²SCAN+rVV10": -4.81, "optB88-vdW": -3.88, "RPBE": -0.83}}, "rise_of_the_top_from_the_clean_face_eV": {"rev-vdW-DF2": 0.53, "r²SCAN+rVV10": 0.54, "optB88-vdW": 0.48, "RPBE": 0.93, "range": "0.45 eV, 73% of their mean size (0.06 eV without RPBE)", "signs": "agree"}, "entrance": "PET-MAD pressed the molecule through the layer onto the slab and lifted it off in several ways, and DFT relaxed only the highest point of the lowest one or two, with the height of its centre held and springs that keep its bonds from stretching far, which can raise it. A point whose layer then moved by over 0.8 Å is passed over, so the easiest way in may be lower. It lay 5.1 Å from the slab, and at -0.20 eV against the free molecule in rev-vdW-DF2. So no clear barrier over the gas was seen, but the potential may hide one further in.", "rates": {"about": "By transition-state theory, at kT/h over the highest in free energy of the top and the two sides, with no tunnelling, diffusion or count of equivalent paths. Where two fragments meet, a constant is per site, and is to be multiplied by both coverages. The adsorbate's atoms vibrate harmonically on a rigid slab, with imaginary modes and those under 50 cm⁻¹ raised to that, which understates the entropy of what is loosely bound. They leave out the layer's own vibrations and the entropy of its arrangements. The products apart have no energy here, so no rise to them is counted.", "°C": [200, 300, 400], "forward": {"rev-vdW-DF2_zero_point_change_to_the_top_eV": -0.07, "rev-vdW-DF2_prefactor_over_the_top_at_300_°C_per_s": "4.1e+12", "log10_rate_constant_per_s": {"rev-vdW-DF2": [12.1, 12.3, 12.3], "r²SCAN+rVV10": [12.5, 12.6, 12.6], "optB88-vdW": [10.2, 10.6, 11.0], "RPBE": [9.0, 9.7, 10.2], "range": [3.5, 2.9, 2.4], "range_without_RPBE": [2.3, 2.0, 1.6]}}, "from_the_gas": {"about": "Of an ideal gas that is trapped at every collision, and then either leaves or takes this step, on 15 sites a nm². It assumes a free way to where the path begins, which may be a ready hole in the layer, so the real chance may be orders of magnitude lower.", "collisions_per_site_and_s_at_10_Pa": [4100.0, 3800.0, 3500.0], "log10_chance_per_collision_if_the_way_in_is_free": {"rev-vdW-DF2": [0.0, 0.0, 0.0], "r²SCAN+rVV10": [0.0, 0.0, 0.0], "optB88-vdW": [0.0, 0.0, 0.0], "RPBE": [-7.6, -7.5, -7.4], "range": [7.6, 7.5, 7.4], "range_without_RPBE": [0.0, 0.0, 0.0]}}}, "in_rev-vdW-DF2": {"apart": {"Ir(MeCp)(cod)*": "Ir to 2 Ir; C to 1 Ir (×5)"}, "along_the_path": {"before": {"eV_against_the_top_on_the_structures_mesh": -0.05, "parting_Ir1–C7_Å": 2.33, "bonded": "Ir to 5 Ir; C to 1 Ir (×6)"}, "top": {"eV_against_the_top_on_the_structures_mesh": 0.0, "parting_Ir1–C7_Å": 2.61, "bonded": "Ir to 5 Ir; C to 1 Ir (×6)"}, "after": {"eV_against_the_top_on_the_structures_mesh": -1.12, "parting_Ir1–C7_Å": 4.05, "bonded": "Ir to 5 Ir; C to 1 Ir (×6)"}}, "at_the_top": {"bonds_to_the_slab_Å": {"Ir1–Ir(s)": [2.65, 2.69, 2.76, 2.79, 2.84], "C6–Ir(s)": [2.15], "C9–Ir(s)": [2.13], "C11–Ir(s)": [2.12], "C13–Ir(s)": [2.23], "C17–Ir(s)": [2.31], "C25–Ir(s)": [2.14]}, "own_bonds_Å": {"C2–C6": 1.5, "C6–C7": 1.5, "C7–C9": 1.5, "C9–C11": 1.53, "C6–C13": 1.45, "C11–C13": 1.48, "Ir1–C15": 2.12, "Ir1–C17": 2.24, "C15–C17": 1.46, "C17–H18": 1.15, "C17–C19": 1.53, "C19–C22": 1.55, "C22–C25": 1.52, "Ir1–C27": 2.16, "C25–C27": 1.5, "C27–C29": 1.55, "C15–C32": 1.51, "C29–C32": 1.55}, "bader_charge_e": -0.34, "bader_charges_e": {"Ir1": 0.28, "C2": 0.02, "C6": -0.07, "C7": -0.12, "C9": -0.09, "C11": -0.1, "C13": -0.11, "C15": -0.08, "C17": -0.2, "C19": 0.04, "C22": 0.04, "C25": -0.09, "C27": -0.08, "C29": 0.02, "C32": 0.04}, "work_function_eV": {"the_layer_alone": 4.48, "with_it": 3.86}, "wavenumbers_cm-1": "89i 70 79 98 103 113 134 151 163 186 211 231 234 251 276 308 311 348 353 373 403 454 466 470 496 521 557 582 607 669 682 699 732 764 785 795 804 816 838 848 854 863 888 910 916 940 959 966 973 984 990 992 1005 1011 1055 1072 1099 1123 1127 1135 1177 1186 1187 1196 1204 1211 1231 1244 1252 1270 1290 1291 1301 1324 1333 1335 1347 1392 1417 1419 1429 1437 1455 2416 2775 2879 2896 2897 2901 2927 2938 2960 2963 2965 2979 2987 2995 2998 3005 3020 3073 3079", "to_the_nearest_spectators_Å": ["H21–H(l) 1.97", "H12–H(l) 2.00"], "structure_Å": "Ir1 0.00 0.00 0.93; C2 3.87 1.19 2.68; H3 3.35 2.03 2.16; H4 3.43 1.13 3.69; H5 4.93 1.46 2.78; C6 3.70 -0.10 1.93; C7 2.34 -0.74 1.81; H8 1.79 -0.63 2.74; C9 2.62 -2.15 1.39; H10 1.88 -2.91 1.66; C11 4.07 -2.47 1.76; H12 4.24 -3.27 2.51; C13 4.69 -1.16 2.01; H14 5.64 -1.04 2.53; C15 -0.14 1.32 2.59; H16 0.36 2.27 2.35; C17 -1.51 1.15 2.11; H18 -1.85 2.12 1.60; C19 -2.59 0.54 3.01; H20 -2.31 0.74 4.05; H21 -3.51 1.13 2.84; C22 -2.96 -0.95 2.85; H23 -3.90 -1.06 2.29; H24 -3.16 -1.36 3.86; C25 -1.87 -1.80 2.19; H26 -2.07 -2.87 2.38; C27 -0.46 -1.40 2.50; H28 0.19 -2.26 2.29; C29 -0.16 -0.82 3.91; H30 0.66 -1.40 4.36; H31 -1.03 -1.00 4.57; C32 0.20 0.68 3.91; H33 -0.31 1.21 4.74; H34 1.28 0.82 4.10; Ir(s) -0.21 1.55 -1.44; Ir(s) 0.32 -1.18 -1.43; Ir(s) 2.17 0.63 -0.70; Ir(s) -2.38 1.04 -0.02; Ir(s) -1.92 -1.66 0.05; Ir(s) 4.64 -0.19 0.00; Ir(s) 2.76 -2.06 -0.73; Ir(s) 5.15 -2.92 -0.01; H(l) -4.41 2.74 2.15; H(l) 3.96 -5.21 2.13"}}, "notes": ["Ir(MeCp)(cod)* is bound differently on the clean face (Ir to 4 Ir; C to 1 Ir (×6)), so the two faces' values are of unlike states."], "doubts": ["Some of these results are doubtful; see the notes after them."], "notes_on_the_results": {"doubts": ["Ir(MeCp)(cod)* has a ring that lies on the surface, and holds its Ir by only one carbon, so it's well on the way to splitting.", "Ir(MeCp)(cod)* on the clean face has a ring that lies on the slab, and holds its Ir by only one carbon, so it's well on the way to splitting."]}, "run_times": ["a search for a fragment's layers with the learned potential PET-MAD (224 atoms): 5,634 s on 16 vCPUs (AMD EPYC).", "anneals by molecular dynamics, and relaxations with a learned potential, and not DFT (146 atoms): 61 s on one shared H100.", "relaxations with a learned potential, and not DFT (146 atoms): 1 s on one shared H100.", "rev-vdW-DF2 relaxation of a slab in our DFT code, 4 runs (146 atoms): 425 to 606 s each on 16 vCPUs (AMD EPYC).", "rev-vdW-DF2 single point on a slab in our DFT code, with a search for lower electronic states, 3 runs (146 to 180 atoms): 115 to 692 s each on 16 vCPUs (AMD EPYC).", "a search for a fragment's poses with the learned potential PET-MAD (154 atoms): 2,899 s on 16 vCPUs (Intel Xeon).", "a search for a step's saddles with the learned potential PET-MAD, 2 runs (154 to 180 atoms): 1,415 to 3,400 s each on 16 vCPUs (AMD EPYC, Intel Xeon).", "a search for a fragment's poses among spectators with the learned potential PET-MAD (180 atoms): 2,271 s on 16 vCPUs (Intel Xeon).", "rev-vdW-DF2 search for a saddle and its ends in our DFT code, with the learned potential PET-MAD choosing the steps (180 atoms): 5,826 s on 16 vCPUs (Intel Xeon).", "r²SCAN+rVV10 single point on a slab in our DFT code, with a search for lower electronic states, 2 runs (146 to 180 atoms): 250 to 655 s each on 16 vCPUs (AMD EPYC, Intel Xeon).", "optB88-vdW single point on a slab in our DFT code, with a search for lower electronic states, 2 runs (146 to 180 atoms): 122 to 258 s each on 16 vCPUs (AMD EPYC, Intel Xeon).", "RPBE single point on a slab in our DFT code, with a search for lower electronic states, 2 runs (146 to 180 atoms): 87 to 216 s each on 16 vCPUs (AMD EPYC, Intel Xeon).", "rev-vdW-DF2 force constants of an adsorbate by finite differences in our DFT code, 6 runs (180 atoms): 1,807 to 3,139 s each on 16 vCPUs (AMD EPYC, Intel Xeon)."]}